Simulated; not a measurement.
{"formula": "LaLuO3", "space_group": "Ia-3", "property": "random alloy", "of": {"alloy": "(La1-xLux)2O3", "x": 0.5}, "method": {"name": "r²SCAN on a special quasirandom cell of 120 atoms, at 0 K and without the entropy of mixing; the gap is HSE06's without spin–orbit coupling, self-consistent on one k-point, plus what a dense mesh adds in the end members, and with degenerate band edges averaged", "program": "The DFT code, and icet 4.0 for the arrangement"}, "notes": ["The distances are means over each shared site's 6 nearest atoms.", "La is spread evenly over 2 kinds of site, though real atoms may prefer one."], "caution": "Some of these results are doubtful; see the notes after them.", "values": {"band_gap_eV": 4.96, "band_gap_with_spin_orbit_eV": 4.83, "gap_type": null, "bowing_at_this_x_eV": null, "end_members_gaps_in_this_structure_eV": {"La2O3": 4.92, "Lu2O3": 5.36}, "mixing_energy_meV_per_atom": 42.5, "interaction_parameter_eV_per_shared_site": 0.425, "formation_energy_eV_per_atom": -3.727, "density_g_per_cm3": 7.51, "volume_Å3_per_atom": 16.01, "volume_above_vegards_law_percent": -0.3, "mean_nearest_neighbour_distances_Å": {"La–O": 2.42, "Lu–O": 2.26}}, "measured": ["Measured on LaLuO3 (Ia-3): band gap 5.4 eV (film, photoconductivity threshold)."], "structure": {"cell": {"a": 10.859}, "sites": [[{"La": 0.5, "Lu": 0.5}, "8a", 0, 0, 0], [{"La": 0.5, "Lu": 0.5}, "24d", 0.2798, 0, 0.25], ["O", "48e", 0.0999, 0.1408, 0.6289]], "relaxed_in": "r²SCAN", "starting_structure": "one between the relaxed La2O3 and Lu2O3, both begun in the structure of La2O3, which is a calculated one from the Materials Project"}, "ground_state": {"method": "r²SCAN", "program": "dft", "energy_above_hull_meV_per_atom": 56}, "notes_on_the_results": {"notes": ["The valence top has only 31% of its weight at Γ, unlike an end member's, so the gap counts as neither direct nor indirect. It may be narrower in a larger cell.", "The gap with spin–orbit coupling is HSE06's, less the 0.13 eV that the coupling takes from r²SCAN's gap in this cell.", "The bowing has no value, since a band edge is unlike the end members'. Taken as they stand, the gaps would give 1.07 eV.", "That figure is of the gap at Γ, which is 5.09 eV in La2O3 and 5.36 in Lu2O3.", "Among measured and predicted phases the hull is of LaLuO3 (Pnma), and lies 13 meV per atom below the end members in this structure, from which the mixing energy is taken.", "The structure is the supercell's average, in La2O3's symmetry, and the atoms lie up to 0.28 Å from its sites. A learned potential took the relaxation's first steps, and DFT finished it.", "The formation energy is relative to hcp Lu (ferromagnetic in r²SCAN, unlike the real metal; the moments lower it by about 25 meV per atom), double hcp La and O₂ molecules.", "The crystal lies 56 meV per atom above another structure of this formula, one from the Materials Project in space group Pnma. That structure has a formation energy of −3.783 eV per atom and 14.6 Å³ per atom, and is listed with 20 atoms in its primitive cell. On its own mesh of k-points, that structure's gap is 4.6 eV in r²SCAN. The Materials Project or the COD lists a sample in that space group."], "on_the_method": {"known_error": "In our tests on crystals other than halides to which it gave 4 to 6 eV, HSE06 missed 14 measured band gaps by 0.4 eV on average, nearly always too narrow, and 28 edges of absorption by as much, either way."}}, "run_times": {"this_property": ["The learned potential PET-MAD, first guess at the structure, which DFT may not use, 2 runs (40 atoms): 15 to 16 s each on 4 vCPUs (AMD EPYC).", "r²SCAN single point, 3 runs (40 atoms): from 11 s (4×4×4 k-mesh) to 14 s (5×5×5 k-mesh) on 16 vCPUs (AMD EPYC), summing to 37 s.", "r²SCAN single point, 3 runs (40 atoms): from 30 s (24 k-points) to 32 s (3×3×3 k-mesh, spin-polarised) on 4 vCPUs (AMD EPYC), summing to 92 s.", "r²SCAN relaxation, 3 runs: from 11 s (40 atoms, 3×3×3 k-mesh, 5 steps) to 2.8 min (120 atoms, 2×2×2 k-mesh, 5 steps) on 16 vCPUs (AMD EPYC), summing to 3.2 min.", "r²SCAN single point with band energies, 5 runs: from 12 s (40 atoms, 3×3×3 k-mesh, bands at 19 k-points) to 34 s (120 atoms, 1 k-point, bands at 2 k-points) on 16 vCPUs (AMD EPYC), summing to 98 s.", "r²SCAN single point with band energies, 3 runs (40 atoms, bands at 2 k-points): from 16 s (3×3×3 k-mesh) to 16 s (3 k-points) on 4 vCPUs (AMD EPYC), summing to 48 s.", "The learned potential PET-MAD, relaxations of the shaken end members, with the choice of their supercell (120 atoms): 77 s on 4 vCPUs (AMD EPYC).", "HSE06 single point with band energies, 3 runs (40 atoms, bands at 2 k-points): from 30 s (2×2×2 k-mesh) to 1.9 min (3 k-points) on 16 vCPUs (AMD EPYC), summing to 4.0 min.", "HSE06 single point with band energies (40 atoms, 3×3×3 k-mesh, bands at 2 k-points): 65 s on 32 vCPUs (AMD EPYC).", "icet and the learned potential PET-MAD, search for a special quasirandom structure, and its relaxation to start DFT from (120 atoms): 2.2 min on 4 vCPUs (AMD EPYC).", "r²SCAN+SOC single point with band energies, 3 runs: from 21 s (40 atoms, 3 k-points, bands at 2 k-points) to 2.0 min (120 atoms, 1 k-point, bands at 1 k-point) on 16 vCPUs (AMD EPYC), summing to 2.8 min.", "HSE06 single point with unfolded bands (120 atoms, 1 k-point, bands at 2 k-points): 20 min on 32 vCPUs (AMD EPYC).", "Together these used 15 vCPU-hours.", "Its runs, timed or not, include those on its pure end members."]}}